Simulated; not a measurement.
{"formula": "Sr2Ni2Cu", "space_group": "Immm", "property": "orbital make-up of the electronic states", "method": {"name": "r²SCAN, with Löwdin's projections of the states", "program": "our DFT code", "known_error": "In our tests on 61 crystals, our DFT code and VASP agreed within 0.05 eV on a centre and 1 point on a share nine times in ten, but another choice of orbitals often changes a share by 10 to 60% of itself, and typically moves a centre by 0.1 eV, or by 0.3 for an early metal's d and 0.7 for a metal's p."}, "notes": ["Our DFT code projects the states on free atoms' orbitals, made orthogonal by Löwdin's method, and our own script averages over energy, so counts and shares are approximate.", "A shell's centre is the mean energy of the middle 80% of its filled states, over all its element's atoms, and its marks are the means around their 10% and 90% points. Its count includes its share of the bonds, so a formally empty shell has one too.", "Energies are from the Fermi level, and states are counted down to −12 eV. A shell may have gaps between its marks, so its centre is a mean and needn't be a level. Weight in a distant band can pull a mark far out, and the centre too.", "Densities of states are of both spins, and are converged to about 5%, except beside narrow peaks and in dips. Those at the Fermi level are averaged over about 0.1 eV, so beside a steep edge they take in its tail.", "The rest of the states lies in shells that aren't named, such as most elements' outer s, or in no orbital, as between the atoms. Most metals' empty p shells aren't projected on, so their neighbours' counts and shares take in part of that weight.", "The empty d shell of Sr is projected on for the shares, and not for the counts.", "The d shell of Sr is wide enough to take in part of the neighbours' states, so its weight at the Fermi level can be too high."], "caution": "The crystal's structure or ground state is in some doubt; see the notes after the results.", "structure": {"cell": {"a": 4.307, "b": 5.297, "c": 9.207}, "sites": [["Sr", "4i", 0, 0, 0.3102], ["Ni", "4g", 0, 0.2268, 0], ["Cu", "2b", 0, 0.5, 0.5]], "relaxed_in": "r²SCAN", "starting_structure": "a calculated one from the Alexandria database"}, "values": {"filled_shells": {"Ni 3d": {"electrons_per_atom": 9.1, "centre_eV": -1.29, "lower_mark_eV": -2.4, "upper_mark_eV": -0.6}, "Cu 3d": {"electrons_per_atom": 9.8, "centre_eV": -2.92, "lower_mark_eV": -3.3, "upper_mark_eV": -1.8}}, "states_at_the_fermi_level_per_eV_per_atom": 0.4, "mean_states_per_eV_per_atom_in_ranges_from_the_fermi_level": {"−1.5 to 0 eV": 1.97, "−0.3 to 0 eV": 0.59, "0 to 0.3 eV": 0.41, "0 to 1.5 eV": 0.58}, "shares_at_the_fermi_level_percent": {"Ni 3d": 40, "Sr 4d": 25, "Cu 3d": 5, "the rest": 30}, "states_at_the_fermi_level_per_eV_per_atom_of_its_element": {"Sr 4d": 0.25, "Ni 3d": 0.4, "Cu 3d": 0.098}}, "ground_state": {"method": "r²SCAN", "program": "our DFT code", "energy_above_hull_meV_per_atom": 92, "magnetic_order": "none"}, "notes_on_the_results": {"notes": ["Within 1.5 eV of the Fermi level the density of states, per eV and atom and averaged over about 0.1 eV, is highest (3.93) at −1.05 eV. It stays above half of that from −1.83 to −0.88 eV, which reaches beyond those 1.5 eV. Within 1.5 eV of the Fermi level it is lowest (0.40) at +0.05 eV.", "The remaining notes are on the crystal's structure and ground state.", "Another structure of this formula, one from Alexandria in space group R-3m, lies 63 meV per atom below the crystal."]}, "run_times": {"this_property": ["Our DFT code, r²SCAN single point with density of states, 2 runs (5 atoms, 9×9×9 k-mesh, 17×17×17 k-mesh for the density of states): 26 to 49 s each on 16 vCPUs (Intel Xeon).", "Of these, the runs added for the analysis of the shells (methods run: r²SCAN) used 6.9 vCPU-minutes.", "Of these, the runs added for the analysis of the Fermi level (methods run: r²SCAN) used 13 vCPU-minutes.", "A calculation may also rest on runs that weren't added for it."]}}